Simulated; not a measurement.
{"material": "amorphous SiO₂/largely crystalline HfO₂ with an oxide layer of 50% Hg and 50% Ta", "family": "dipole layers between amorphous silica and largely crystalline hafnia", "design": {"dopant": "Hg", "codopant": "Ta", "share": 50}, "added_cations_1e14_per_cm2": {"Hg": 3.63, "Ta": 3.63}, "method": "Learned potentials made this structure. NEP89 quenched the two films, and PET-MAD relaxed them, and then, with every mass set to 25 u, melted the middle of the stack at 5000 K, held it at 3200 K for 4.5 ps, cooled it to 1400 K in 9 ps and then to 100 K, and relaxed it. r²SCAN at 500 eV (PAW, Γ point, dipole correction) then relaxed it for up to 12 steps, towards 0.12 eV/Å. Atoms tagged 0 stayed where the potentials put them, and those tagged 2 moved as one body. The undoped stacks' and crystalline oxides' values were calculated beforehand in the DFT code, with the same PAW files. A threshold shift is the vacuum step of a blank, which is the same stack with a layer of HfO₂, less this stack's.", "check_against_measurements": "This method missed its check: for six elements, differences between mean shifts were 0.32 V off, where 0.25 was allowed and predicting no change gives 0.44. That supports a large change's direction, and not its size. The other quantities are unchecked. No measured shift was compared for Hg.", "limits": "There is no silicon channel, gate metal or fixed charge, and the layer was put at the interface by hand. The potentials have no explicit long-range electrostatics. PET-MAD's energies favour large dipoles more than r²SCAN's do, so it probably exaggerates differences between layers. The slab's free faces can set its gap. The melt's height is fixed by an assumed volume for each oxide, which the added thickness mostly repeats.", "note": "This is one small glass. Its step scatters from glass to glass by 0.6 to 1.2 V, depending on the layer, so only the mean of many is a prediction. A state's shares are as the DFT code divides it among the atoms, and another division would give other shares.", "zero_of_the_shifts": "The blank only adds HfO₂ to HfO₂, which should shift nothing, yet its vacuum step lies 0.26 ± 0.05 V from that of the stack with no layer, for an unknown cause. So the zero of these shifts is unsure by about that much, and those from the blank were mostly more negative than the measured ones.", "r2SCAN": {"vacuum_step_hafnia_less_silica_eV": -0.588, "slab_gap_eV": 1.084, "highest_filled_state_shares": {"Si": 0.0, "O": 0.82, "Hf": 0.04, "Ta": 0.0, "Hg": 0.13}, "lowest_empty_state_shares": {"Si": 0.02, "O": 0.46, "Hf": 0.01, "Ta": 0.01, "Hg": 0.5}, "threshold_shift_V": -1.345, "largest_force_left_eV_per_angstrom": 0.515, "dopants": {"Hg": {"effective_coordination_number": 2.54, "oxygen_bond_angstrom": 2.115, "share_of_its_oxygens_on_Si": 0.4, "share_of_its_oxygens_on_Hf": 0.5}, "Ta": {"effective_coordination_number": 4.43, "oxygen_bond_angstrom": 1.906, "share_of_its_oxygens_on_Si": 0.24, "share_of_its_oxygens_on_Hf": 0.59}}, "Si_O_Si_bridges": 44, "oxygens_on_one_Si": 8, "O_O_bonds": 0}, "structure_from_the_learned_potentials": {"cell_angstrom": [10.5, 10.5, 30.0], "elements": "Si O O O O Si Si O O O Si O Si O O Si Si O Si Si O O O O O O O Si O O Si O O O O O O O Si O Si Si O O Si O Si O O O O Si O O O O Si O O O Si O O Si O O Si O O Si Si Si O Hf Hf O O O O O O O O Hf O Hf O O O O O Hf O Hf O Hf O O O O O Hf Hf O O Hf Hf O O O O O Hf Hf O O O O Hf Hf O O O O Hf Hf O O O O Hf Hf O O Hf Hf O Hf Hf O O O Hf O O O O Ta Hg O Hg Ta Ta Hg Ta O O O O Hg O O O O O O", "tags": "0000010110110111001010101011001011000011011001010110110111100001101001002212221211111122212121211221211122121112221111221221121112222221122122111111111111111111111111", "positions_angstrom": [[2.89, 8.423, 6.062], [7.888, 6.806, 6.41], [8.286, 2.009, 7.389], [9.665, 8.575, 5.914], [4.387, 8.602, 5.487], [7.58, 2.096, 13.734], [6.776, 9.222, 8.944], [4.362, 3.976, 9.536], [2.908, 2.627, 11.085], [8.072, 8.752, 8.08], [9.235, 8.827, 11.5], [0.122, 5.814, 10.811], [1.938, 3.24, 7.129], [6.991, 0.001, 9.914], [2.86, 0.573, 12.742], [9.277, 6.313, 10.049], [1.843, 8.073, 8.603], [3.144, 2.26, 6.65], [6.814, 7.311, 11.223], [1.388, 6.0, 6.604], [5.839, 2.159, 10.824], [4.971, 0.527, 5.897], [3.887, 8.559, 13.167], [1.742, 9.541, 5.705], [7.892, 6.091, 10.868], [8.966, 5.626, 8.599], [9.494, 7.916, 10.149], [2.119, 1.294, 11.526], [0.643, 9.047, 8.062], [0.4, 2.81, 6.825], [0.174, 0.732, 10.353], [2.182, 4.626, 6.366], [3.24, 6.42, 14.778], [6.269, 2.334, 14.666], [7.006, 9.18, 5.652], [5.868, 2.868, 6.341], [1.496, 6.551, 8.136], [10.315, 5.756, 6.306], [2.704, 7.665, 13.841], [6.262, 7.958, 9.843], [8.16, 8.385, 6.486], [6.377, 0.687, 11.278], [8.869, 1.517, 14.537], [10.125, 0.452, 6.434], [8.85, 5.644, 6.975], [1.76, 0.226, 10.301], [0.329, 9.528, 6.524], [1.945, 7.829, 10.199], [4.987, 1.571, 8.401], [0.53, 1.768, 11.6], [1.861, 6.898, 12.649], [9.874, 1.693, 7.406], [9.51, 10.286, 10.876], [5.136, 10.268, 11.727], [2.157, 7.042, 5.627], [5.754, 6.608, 12.211], [4.195, 10.145, 13.057], [2.557, 5.252, 10.751], [7.681, 8.52, 11.925], [5.635, 9.435, 7.817], [4.702, 1.822, 6.808], [6.578, 3.609, 8.703], [3.113, 8.473, 7.679], [1.596, 6.492, 11.115], [10.177, 8.58, 12.757], [1.97, 3.516, 8.714], [2.849, 3.863, 10.037], [10.328, 1.296, 8.891], [8.047, 4.34, 6.511], [5.42, 2.783, 9.418], [7.188, 3.207, 7.233], [5.518, 9.542, 6.204], [3.43, 2.072, 22.685], [10.429, 0.602, 24.079], [1.684, 7.333, 18.955], [6.925, 2.072, 22.69], [5.174, 4.559, 24.455], [5.18, 7.0, 24.506], [0.803, 1.671, 17.12], [5.181, 9.809, 24.452], [0.042, 3.568, 18.819], [4.921, 6.446, 16.944], [8.639, 9.143, 20.826], [3.326, 9.824, 20.299], [0.021, 8.673, 18.801], [10.462, 4.868, 20.422], [10.426, 4.6, 22.498], [10.424, 7.323, 22.693], [10.434, 9.851, 22.494], [2.351, 10.48, 18.47], [1.682, 9.806, 24.449], [5.327, 7.277, 18.745], [3.427, 4.6, 22.5], [3.354, 4.589, 20.239], [10.427, 2.074, 22.692], [5.43, 2.22, 19.194], [1.629, 8.578, 20.816], [3.428, 7.321, 22.696], [8.675, 4.559, 24.454], [2.011, 7.846, 17.068], [6.932, 7.319, 22.687], [1.801, 9.768, 16.492], [7.072, 4.975, 20.341], [1.742, 5.91, 20.537], [1.682, 1.748, 24.502], [3.43, 0.602, 24.077], [1.556, 1.893, 19.112], [8.673, 7.004, 24.513], [3.421, 2.894, 18.977], [5.183, 3.422, 20.858], [2.954, 5.527, 18.34], [3.434, 9.846, 22.495], [6.928, 5.853, 24.082], [8.676, 3.189, 22.98], [1.65, 3.374, 20.829], [5.094, 5.828, 20.169], [8.815, 5.962, 20.683], [8.409, 0.909, 17.467], [6.926, 0.604, 24.081], [8.677, 8.439, 22.978], [7.229, 1.26, 19.765], [1.675, 4.556, 24.454], [8.681, 9.812, 24.446], [5.206, 8.643, 20.922], [8.666, 2.445, 18.857], [1.677, 8.437, 22.978], [6.502, 8.913, 18.628], [4.884, 0.565, 20.155], [9.586, 6.111, 15.893], [5.175, 1.752, 24.508], [5.176, 3.191, 22.98], [5.18, 8.437, 22.979], [1.671, 6.998, 24.508], [6.928, 9.849, 22.497], [10.423, 5.852, 24.084], [6.745, 9.892, 20.328], [1.786, 0.661, 20.747], [1.678, 3.19, 22.978], [3.424, 5.851, 24.085], [8.707, 3.436, 20.78], [8.675, 1.752, 24.507], [6.929, 4.597, 22.499], [0.034, 9.913, 20.415], [9.169, 3.3, 16.792], [8.024, 3.539, 13.161], [4.924, 0.264, 14.333], [1.854, 8.724, 14.681], [3.418, 5.421, 16.397], [9.894, 7.506, 14.436], [7.16, 6.324, 18.756], [8.724, 7.646, 18.608], [9.688, 1.205, 16.222], [10.343, 4.806, 16.98], [6.878, 7.747, 15.224], [4.622, 1.779, 15.628], [4.076, 3.716, 15.878], [3.029, 0.799, 15.867], [3.542, 8.178, 19.108], [1.512, 4.657, 16.262], [6.698, 4.953, 12.869], [7.352, 1.002, 12.514], [0.075, 5.976, 18.5], [10.367, 9.969, 15.995], [6.945, 3.627, 18.797], [10.095, 1.143, 19.588], [5.369, 1.512, 17.262]]}, "structure_after_r2SCAN": {"cell_angstrom": [10.5, 10.5, 30.0], "elements": "Si O O O O Si Si O O O Si O Si O O Si Si O Si Si O O O O O O O Si O O Si O O O O O O O Si O Si Si O O Si O Si O O O O Si O O O O Si O O O Si O O Si O O Si O O Si Si Si O Hf Hf O O O O O O O O Hf O Hf O O O O O Hf O Hf O Hf O O O O O Hf Hf O O Hf Hf O O O O O Hf Hf O O O O Hf Hf O O O O Hf Hf O O O O Hf Hf O O Hf Hf O Hf Hf O O O Hf O O O O Ta Hg O Hg Ta Ta Hg Ta O O O O Hg O O O O O O", "tags": "0000010110110111001010101011001011000011011001010110110111100001101001002212221211111122212121211221211122121112221111221221121112222221122122111111111111111111111111", "positions_angstrom": [[2.89, 8.423, 6.062], [7.888, 6.806, 6.41], [8.286, 2.009, 7.389], [9.665, 8.575, 5.914], [4.387, 8.602, 5.487], [7.536, 1.904, 13.576], [6.776, 9.222, 8.944], [4.365, 3.986, 9.539], [2.921, 2.614, 11.08], [8.072, 8.752, 8.08], [9.271, 8.848, 11.553], [0.099, 5.751, 10.761], [1.938, 3.24, 7.129], [6.996, 0.018, 9.857], [2.854, 0.522, 12.706], [9.27, 6.312, 10.034], [1.843, 8.073, 8.603], [3.144, 2.26, 6.65], [6.893, 7.357, 11.278], [1.388, 6.0, 6.604], [5.818, 2.16, 10.821], [4.971, 0.527, 5.897], [3.89, 8.41, 12.936], [1.742, 9.541, 5.705], [7.882, 6.097, 10.879], [8.966, 5.626, 8.599], [9.485, 7.908, 10.211], [2.12, 1.282, 11.504], [0.643, 9.047, 8.062], [0.4, 2.81, 6.825], [0.176, 0.738, 10.346], [2.182, 4.626, 6.366], [3.214, 6.356, 14.554], [6.192, 2.299, 14.397], [7.006, 9.18, 5.652], [5.868, 2.868, 6.341], [1.496, 6.551, 8.136], [10.315, 5.756, 6.306], [2.636, 7.638, 13.691], [6.278, 7.97, 9.914], [8.16, 8.385, 6.486], [6.29, 0.644, 11.186], [8.787, 1.256, 14.353], [10.125, 0.452, 6.434], [8.85, 5.644, 6.975], [1.756, 0.219, 10.28], [0.329, 9.528, 6.524], [1.926, 7.812, 10.196], [4.987, 1.571, 8.401], [0.542, 1.772, 11.588], [1.705, 6.876, 12.597], [9.874, 1.693, 7.406], [9.529, 10.284, 10.893], [5.021, 10.22, 11.549], [2.157, 7.042, 5.627], [5.981, 6.604, 12.456], [4.157, 10.036, 12.925], [2.56, 5.243, 10.748], [7.714, 8.545, 12.0], [5.635, 9.435, 7.817], [4.702, 1.822, 6.808], [6.578, 3.609, 8.703], [3.113, 8.473, 7.679], [1.553, 6.455, 11.058], [10.156, 8.599, 12.846], [1.97, 3.516, 8.714], [2.85, 3.849, 10.031], [10.328, 1.296, 8.891], [8.047, 4.34, 6.511], [5.415, 2.788, 9.407], [7.188, 3.207, 7.233], [5.518, 9.542, 6.204], [3.351, 1.787, 22.454], [10.35, 0.316, 23.848], [1.571, 7.162, 18.708], [6.846, 1.786, 22.459], [5.095, 4.274, 24.224], [5.101, 6.715, 24.275], [0.737, 1.256, 16.908], [5.102, 9.523, 24.221], [0.001, 3.324, 18.542], [4.916, 6.505, 16.547], [8.558, 8.875, 20.575], [3.253, 9.59, 20.104], [-0.065, 8.469, 18.554], [10.398, 4.595, 20.2], [10.347, 4.314, 22.267], [10.345, 7.038, 22.462], [10.356, 9.566, 22.263], [2.379, 10.302, 18.266], [1.603, 9.521, 24.218], [5.243, 7.123, 18.679], [3.348, 4.315, 22.269], [3.318, 4.338, 20.075], [10.348, 1.789, 22.461], [5.35, 1.964, 19.008], [1.538, 8.327, 20.561], [3.349, 7.036, 22.465], [8.596, 4.274, 24.223], [1.857, 7.69, 16.806], [6.853, 7.034, 22.456], [1.699, 9.695, 16.366], [6.995, 4.714, 20.129], [1.702, 5.644, 20.183], [1.603, 1.462, 24.271], [3.351, 0.316, 23.846], [1.495, 1.655, 18.942], [8.594, 6.718, 24.282], [3.354, 2.703, 18.758], [5.121, 3.173, 20.629], [3.13, 5.394, 18.025], [3.355, 9.56, 22.264], [6.849, 5.568, 23.851], [8.597, 2.904, 22.75], [1.575, 3.117, 20.6], [5.024, 5.589, 20.005], [8.749, 5.692, 20.397], [8.315, 0.639, 17.269], [6.848, 0.318, 23.85], [8.598, 8.154, 22.747], [7.159, 1.02, 19.559], [1.596, 4.27, 24.223], [8.602, 9.527, 24.215], [5.15, 8.318, 20.622], [8.588, 2.189, 18.665], [1.598, 8.152, 22.747], [6.422, 8.712, 18.412], [4.825, 0.323, 20.003], [9.416, 5.868, 15.681], [5.096, 1.467, 24.277], [5.098, 2.906, 22.749], [5.102, 8.152, 22.748], [1.592, 6.713, 24.277], [6.849, 9.564, 22.266], [10.344, 5.566, 23.853], [6.683, 9.662, 20.13], [1.708, 0.408, 20.534], [1.599, 2.904, 22.747], [3.346, 5.566, 23.854], [8.655, 3.177, 20.533], [8.596, 1.467, 24.276], [6.85, 4.312, 22.268], [-0.064, 9.674, 20.213], [9.154, 3.028, 16.532], [8.135, 3.255, 12.879], [4.966, 0.001, 14.227], [1.994, 8.804, 14.53], [3.272, 5.229, 16.177], [9.82, 7.381, 14.416], [7.033, 6.097, 18.536], [8.629, 7.411, 18.382], [9.583, 0.897, 16.026], [10.262, 4.565, 16.743], [5.581, 7.087, 14.647], [4.592, 1.602, 15.441], [4.038, 3.607, 15.682], [2.972, 0.752, 15.66], [3.422, 7.976, 18.84], [1.456, 4.522, 15.972], [6.913, 4.746, 12.731], [7.277, 0.78, 12.422], [0.029, 5.73, 18.227], [10.243, 9.647, 15.771], [6.865, 3.377, 18.578], [10.031, 0.914, 19.383], [5.344, 1.304, 17.045]]}, "run_times": ["melt and quench of 2 cells with the learned potential PET-MAD, 64 runs (166 atoms): 2,967 to 5,848 s each on 4 vCPUs (AMD EPYC, Intel Xeon).", "r²SCAN relaxation, 120 runs (166 atoms): 178 to 1,209 s each on 16 vCPUs (AMD EPYC, Intel Xeon).", "HSE06 single point, 3 runs (166 atoms): 631 to 930 s each on 16 vCPUs (AMD EPYC, Intel Xeon)."]}